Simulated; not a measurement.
{"formula": "ScSb3S6", "space_group": "P2_1/m", "property": "electric field gradients and quadrupole couplings", "method": {"name": "r²SCAN+rVV10", "program": "dft", "known_error": "In our tests on 74 crystals, 83 quadrupole couplings of various elements lay typically 10% from the measured ones, and within 25% four times in five, though small ones can be far off."}, "notes": ["The gradients are for atoms at rest. Vzz is the tensor's principal value of largest size. A coupling is the size of eQVzz/h, for the isotope's tabulated quadrupole moment Q (Stone, IAEA, INDC(NDS)-0833, 2021). A site's number counts its element's sites in the structure's order.", "Spin–orbit coupling is left out, which can move the gradients at and beside Sb. In our tests it moved some heavy elements' by next to nothing, and Bi's in Bi₂Se₃ by over half.", "The remaining notes are on the crystal's structure and ground state.", "Without spin–orbit coupling, a narrow gap in r²SCAN+rVV10 of a compound of Sb, Te, Hg or Tl can be too wide as well as too narrow."], "caution": "Some of these results are doubtful; see the notes after them.", "values": {"sites": {"Sc": {"Vzz_1e21_V_per_m2": 0.64, "asymmetry": 0.4, "isotope": "45Sc", "quadrupole_coupling_size_MHz": 3.43, "highest_NQR_line_MHz": 0.722}, "Sb1": {"Vzz_1e21_V_per_m2": -21.1, "asymmetry": 0.36, "Vzz_axis": "at 58° to its shortest bond (to S)", "isotope": "121Sb", "quadrupole_coupling_size_MHz": 276, "highest_NQR_line_MHz": 80.9}, "Sb2": {"Vzz_1e21_V_per_m2": -26.8, "asymmetry": 0.2, "Vzz_axis": "at 33° to its shortest bond (to S)", "isotope": "121Sb", "quadrupole_coupling_size_MHz": 352, "highest_NQR_line_MHz": 105}, "Sb3": {"Vzz_1e21_V_per_m2": -25.5, "asymmetry": 0.11, "Vzz_axis": "towards a neighbouring S", "isotope": "121Sb", "quadrupole_coupling_size_MHz": 334, "highest_NQR_line_MHz": 100}, "S1": {"Vzz_1e21_V_per_m2": 6.32, "asymmetry": 0.59, "isotope": "33S", "quadrupole_coupling_size_MHz": 10.6, "highest_NQR_line_MHz": 5.6}, "S2": {"Vzz_1e21_V_per_m2": -13.1, "asymmetry": 0.22, "isotope": "33S", "quadrupole_coupling_size_MHz": 22.1, "highest_NQR_line_MHz": 11.1}, "S3": {"Vzz_1e21_V_per_m2": -14.8, "asymmetry": 0.3, "isotope": "33S", "quadrupole_coupling_size_MHz": 24.8, "highest_NQR_line_MHz": 12.6}, "S4": {"Vzz_1e21_V_per_m2": 10.5, "asymmetry": 0.33, "isotope": "33S", "quadrupole_coupling_size_MHz": 17.7, "highest_NQR_line_MHz": 8.98}, "S5": {"Vzz_1e21_V_per_m2": 11.0, "asymmetry": 0.25, "isotope": "33S", "quadrupole_coupling_size_MHz": 18.4, "highest_NQR_line_MHz": 9.31}, "S6": {"Vzz_1e21_V_per_m2": -4.42, "asymmetry": 0.85, "isotope": "33S", "quadrupole_coupling_size_MHz": 7.41, "highest_NQR_line_MHz": 4.13}}}, "structure": {"cell": {"a": 10.998, "b": 3.721, "c": 11.532, "beta": 97.74}, "sites": [["Sc", "2e", 0.1814, 0.25, 0.0227], ["Sb", "2e", 0.3367, 0.25, 0.4043], ["Sb", "2e", 0.5734, 0.25, 0.1648], ["Sb", "2e", 0.9869, 0.25, 0.7122], ["S", "2e", 0.1138, 0.25, 0.4342], ["S", "2e", 0.2728, 0.25, 0.7954], ["S", "2e", 0.6306, 0.25, 0.4496], ["S", "2e", 0.6298, 0.25, 0.9667], ["S", "2e", 0.7981, 0.25, 0.8036], ["S", "2e", 0.9544, 0.25, 0.1003]], "relaxed_in": "r²SCAN+rVV10", "starting_structure": "a calculated one from the Alexandria database"}, "ground_state": {"method": "r²SCAN+rVV10", "program": "dft", "energy_above_hull_meV_per_atom": 50, "magnetic_order": "none"}, "notes_on_the_results": {"notes": ["By Löwdin's projections, Sb1's p orbital along the axis of Vzz holds 0.93 electrons, and the two across it 0.74 each on average; Sb2's p orbital along the axis of Vzz holds 0.97 electrons, and the two across it 0.74 each on average; Sb3's p orbital along the axis of Vzz holds 0.89 electrons, and the two across it 0.73 each on average. These counts move charge from anions to cations, so they compare only between sites with like neighbours, and to about 0.03 electron. In our tests such counts followed large changes of a gradient, but not always those of about 10%.", "Where the asymmetry is near 1, Vzz's sign and axis say little."]}, "run_times": {"this_property": ["r²SCAN+rVV10 single point with electric field gradients (20 atoms, 90 k-points): 11 s on 16 vCPUs (AMD EPYC).", "r²SCAN+rVV10 single point (20 atoms, 90 k-points): 15 s on 16 vCPUs (AMD EPYC).", "Together these used 6.9 vCPU-minutes."]}}